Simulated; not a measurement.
{"fragment": "CH3NC", "formula": "C2H3N", "face": "γ-TiAl(110)", "about": "Part of a network of reactions for the thermal atomic layer deposition of TiAl on itself. The slab was cut from the crystal at rev-vdW-DF2's lattice (a = 2.808, c = 4.064 Å), and is 8.4 Å thick, with its lowest 57% of atoms held and Al outermost. Its indices are those of the usual four-atom cell, whose a is √2 times that one. In rev-vdW-DF2 it had the lowest surface energy, by only 1 to 3%, of 8 endings of 5 low-index faces that aren't polar, each in its smallest cell, at chemical potentials midway between those of the film's equilibria with its two neighbouring solids. In rev-vdW-DF2's tests of this slab with Cl, CO and an adatom, a finer k-mesh than the energies' moved an energy of adsorption by up to 0.02 eV (1.3%), a wider cell (where the site was the same) by 0.02 eV (1.4%), and more held layers by 0.09 eV (6.0%), where the percentages are of those energies' mean size. The film is taken to be this form of the crystal, though it may grow in another, or be amorphous. The clean slab has no moment in rev-vdW-DF2, but r²SCAN+rVV10 has a magnetic state that is 5 meV an atom lower, which isn't used.", "method": "Plane-wave PAW DFT. rev-vdW-DF2 made the structures and vibrations, from starts that learned potentials proposed, and r²SCAN+rVV10, optB88-vdW and RPBE are single points on those structures. optB88-vdW is close kin to rev-vdW-DF2, so their agreement shows little, and RPBE has no dispersion, so it binds large fragments too weakly. A star marks what is adsorbed. Each fragment is alone in its cell on a clean face, where a film that grows is crowded and rough. Energies are electronic, with no zero-point energy unless they say so. The slab is Al48Ti36, with its lowest 48 atoms held, in a cell of 1.37 nm² by 25 Å, with a dipole correction. Its k-mesh is 2×2 shifted for structures and 3×3 for energies, which are extrapolated from a Gaussian smearing of 0.2 eV. Each energy had a search for lower electronic states. rev-vdW-DF2's also tested for a magnet, and the other methods have spin only where it found one. Free molecules and solids were relaxed in rev-vdW-DF2 too, in cells and meshes of their own, and each method has one cutoff for them and the slab. Atoms count as bonded within 1.22 times the sum of their covalent radii plus 0.1 Å, and hollows of different stacking aren't told apart. Wavenumbers are with the slab held still, so by the reduced mass the stretch of a bond to one of its atoms is too low, by up to about half where that atom is much the lighter.", "search": "The learned potential PET-MAD relaxed 112 starts, which were made by docking it at random sites. It then tried 64 changes to the lowest. Another learned potential relaxed 144 more starts. DFT relaxed 2 of the proposed structures.", "known_errors": ["Against 9 binding energies of H, O and small molecules on Ru, Rh and Ir, derived from measurements, the mean absolute error was 0.33 eV (29% of the mean size) in rev-vdW-DF2, 0.49 (43%) in r²SCAN+rVV10, 0.33 (29%) in optB88-vdW and 0.29 (25%) in RPBE. In rev-vdW-DF2, all of them were too strong. RPBE's error is mostly that of NH₃ and two alkanes, which it binds too weakly or not at all. In rev-vdW-DF2, 7 differences between them of over 0.2 eV (0.61 on average) were 25% off, and 100% had the right sign. So rev-vdW-DF2 missed our pass mark (0.2 eV and 25%, with differences under 50% off and 85% right in sign). Trends between faces are barely tested. No measured case had a halogen, a precursor or a large ligand, or was on Mo or a compound.", "A random 75 early fragments were searched again, about three times as hard and from another seed. In rev-vdW-DF2 that found a state over 0.1 eV lower (3% of a mean formation energy) in 6 of them, by at most 0.8 eV. The larger ones among them had had about 50 to 65 starts on PET-MAD, where later ones have 112."], "formation_energy_eV": {"reaction": "2 CH4(g) + NH3(g) → CH3NC* + 4 H2(g)", "rev-vdW-DF2": 1.84, "r²SCAN+rVV10": 2.2, "optB88-vdW": 1.76, "RPBE": 2.95, "range": "1.19 eV, 54% of their mean size (0.44 eV without RPBE)", "signs": "agree"}, "in_rev-vdW-DF2": {"bonded": "C to 2 Al and 2 Ti; N to 1 Al and 1 Ti", "bonds_to_the_slab_Å": {"C1–Ti(s)": [2.0, 2.18], "C1–Al(s)": [2.09, 2.38], "N2–Al(s)": [1.91], "N2–Ti(s)": [2.45]}, "own_bonds_Å": {"C1–N2": 1.37, "N2–C3": 1.46, "C3–H4": 1.1, "C3–H5": 1.1, "C3–H6": 1.1}, "bader_charge_e": -2.02, "bader_charges_e": {"C1": -0.92, "N2": -1.46, "C3": 0.33, "H4": 0.01, "H5": 0.0, "H6": 0.02}, "work_function_eV": {"clean": 4.29, "with_it": 3.98}, "d_band_centre_of_the_bonded_atoms_when_clean_eV": 1.13, "largest_move_of_a_slab_atom_Å": 0.33, "wavenumbers_cm-1": "117 179 190 235 297 387 459 588 942 1075 1125 1257 1391 1414 1430 2893 2958 2990", "poses_and_their_eV_above_it_on_the_structures_mesh": [["C to 2 Al and 2 Ti; N to 1 Al and 1 Ti", 0.0], ["C to 2 Al and 2 Ti; N to 1 Al and 2 Ti", 0.58]], "structure_Å": "C1 0.00 0.00 0.29; N2 -0.80 -0.81 1.05; C3 -0.42 -1.35 2.34; H4 -1.13 -2.14 2.65; H5 0.59 -1.80 2.30; H6 -0.42 -0.55 3.10; Ti(s) -0.09 1.21 -1.30; Ti(s) -0.12 -1.61 -1.17; Al(s) 2.07 -0.17 0.07; Al(s) -2.38 -0.15 0.19"}, "run_times": ["a search for a fragment's poses with the learned potential PET-MAD (90 atoms): 586 s on 16 vCPUs (AMD EPYC).", "relaxations with a learned potential, and not DFT (90 atoms): 25 s on one shared H100.", "rev-vdW-DF2 relaxation of a slab, 3 runs (84 to 90 atoms): 24 to 116 s each on 16 vCPUs (AMD EPYC, Intel Xeon).", "rev-vdW-DF2 single point on a slab, with a search for lower electronic states, 3 runs (84 to 90 atoms): 22 to 815 s each on 16 vCPUs (AMD EPYC, Intel Xeon).", "r²SCAN+rVV10 single point on a slab, with a search for lower electronic states, 2 runs (84 to 90 atoms): 85 to 506 s each on 16 vCPUs (AMD EPYC, Intel Xeon).", "optB88-vdW single point on a slab, with a search for lower electronic states, 2 runs (84 to 90 atoms): 35 to 89 s each on 16 vCPUs (AMD EPYC, Intel Xeon).", "RPBE single point on a slab, with a search for lower electronic states, 2 runs (84 to 90 atoms): 26 to 134 s each on 16 vCPUs (AMD EPYC, Intel Xeon).", "rev-vdW-DF2 force constants of an adsorbate by finite differences in the DFT code (90 atoms): 809 s on 16 vCPUs (Intel Xeon)."]}